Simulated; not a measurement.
{"material": "amorphous Ga₅₅In₂₃Zn₂₂ oxide", "nominal_atomic_percent": {"Ga": 23.01, "In": 9.62, "O": 58.16, "Zn": 9.21}, "how_its_cells_were_made": "The learned potential PET-MAD-S 1.6 cooled 6 melts of about 98 atoms (starting temperature 3200 to 3500 K) at 71 to 76 K/ps, with its pressure corrected to DFT's, to 45% of their starting temperature, and then to 300 K in a few ps. VASP, in r²SCAN+rVV10 without spin, then relaxed each glass's atoms and volume at 0 K. Springs kept the hot anions from pairing. So fast a quench leaves more disorder than a real glass has, and the composition may really crystallise or unmix.", "cell": "Number 5 of 6. One cell's values scatter about the glass's.", "atoms_in_the_cell": {"Ga": 23, "In": 9, "O": 57, "Zn": 9}, "structure": {"method": "A learned potential's quench, last relaxed in r²SCAN+rVV10 by our DFT code.", "cubic_cell_side_angstrom": 10.523, "positions_angstrom": {"Ga": [[3.79, 2.61, 1.07], [9.16, 4.51, 9.05], [3.69, 8.97, 3.35], [5.88, 2.13, 9.16], [1.05, 0.7, 7.64], [0.98, 10.18, 3.35], [9.66, 5.43, 1.43], [9.45, 8.94, 8.27], [4.2, 5.19, 2.71], [3.55, 0.06, 9.86], [9.8, 5.98, 6.61], [5.19, 3.59, 6.15], [1.49, 6.55, 8.46], [1.81, 5.02, 0.41], [4.54, 4.67, 9.2], [5.82, 2.71, 3.62], [8.02, 0.29, 4.04], [6.8, 10.23, 7.21], [8.03, 2.7, 1.06], [0.94, 1.56, 0.35], [10.32, 2.56, 3.27], [1.59, 8.61, 0.68], [0.88, 5.47, 3.73]], "In": [[7.52, 5.14, 4.14], [4.47, 7.37, 0.4], [3.5, 0.57, 5.94], [7.08, 7.77, 2.44], [3.85, 6.19, 5.66], [6.03, 10.52, 1.53], [1.45, 8.35, 5.92], [1.84, 3.49, 7.72], [8.56, 2.69, 6.24]], "O": [[6.94, 3.79, 2.44], [1.76, 1.88, 6.34], [6.64, 1.16, 3.12], [1.76, 10.35, 10.43], [7.19, 1.34, 7.94], [1.31, 1.91, 9.0], [8.51, 5.99, 8.11], [0.95, 5.76, 1.91], [10.46, 4.94, 10.28], [0.86, 3.67, 4.22], [9.45, 2.98, 8.03], [7.57, 7.32, 4.43], [2.73, 7.14, 7.25], [5.4, 4.98, 4.66], [0.02, 7.7, 7.48], [2.02, 3.05, 0.82], [3.55, 5.45, 0.97], [0.41, 6.61, 5.15], [5.62, 6.14, 9.56], [9.53, 8.81, 10.09], [5.09, 9.85, 6.55], [2.24, 9.89, 7.17], [7.58, 9.95, 5.57], [3.23, 8.0, 4.81], [6.77, 2.96, 5.28], [9.36, 5.9, 3.23], [6.31, 8.65, 0.65], [8.27, 9.65, 2.59], [1.75, 7.13, 10.15], [8.81, 4.71, 5.71], [4.24, 3.28, 2.72], [5.61, 3.72, 7.94], [2.82, 5.38, 3.94], [0.65, 1.18, 2.39], [4.36, 2.23, 5.05], [2.7, 4.85, 9.12], [5.61, 6.28, 2.12], [0.43, 8.95, 2.04], [9.21, 1.66, 4.49], [4.09, 8.87, 9.5], [3.39, 4.26, 6.43], [8.13, 6.5, 0.93], [5.02, 3.36, 10.43], [9.84, 0.13, 7.73], [0.04, 9.34, 4.69], [5.52, 9.1, 3.34], [3.19, 8.44, 1.68], [7.55, 8.74, 8.16], [4.14, 0.78, 1.0], [6.92, 1.41, 0.2], [5.47, 7.19, 6.63], [2.72, 10.45, 3.97], [7.79, 3.92, 10.18], [4.33, 1.19, 8.66], [9.58, 1.3, 0.28], [9.49, 3.48, 1.92], [0.57, 5.14, 7.64]], "Zn": [[4.18, 8.45, 7.66], [6.74, 6.62, 7.89], [8.89, 1.36, 9.02], [2.71, 3.31, 4.66], [6.62, 5.11, 0.74], [9.5, 10.0, 1.1], [6.15, 8.5, 5.23], [7.81, 7.93, 10.13], [9.54, 7.77, 4.04]]}}, "density": {"method": "The volume that VASP's r²SCAN+rVV10 gave after the learned potential's quench.", "known_error": "It was 4% from the measured density (root mean square) in 45 oxide glasses and dense films.", "g_per_cm3": 5.9}, "thermal_conductivity": {"method": "Calculated by the harmonic theory of Allen and Feldman, in r²SCAN+rVV10 without spin, by our plane-wave PAW DFT code. That relaxed the cell's atoms again at its volume, to 0.003 eV/Å, and found its force constants by perturbation theory, at 500 eV and Γ. They were interpolated to 4×4×4 wavevectors, with the long-ranged forces of the Born charges. A mode's diffusivity sums its couplings to the others by the heat flux, and we gave that sum's delta function a Gaussian's standard deviation of 1.1 meV, which is four spacings of the lower half of the modes. The modes have Bose–Einstein statistics, and the structure is frozen at every temperature. Anharmonicity, the long free paths of sound waves, any electrons' heat and a film's interfaces are left out.", "known_error": "It usually reads low, and it failed its check on films. For about 55 bulk oxide glasses at room temperature, it gave a median 0.8 of the measured value, and 0.65 to 1.1 for eight in ten. About a quarter of those were measured as diffusivities, which we multiplied by our own heat capacities. For 19 oxide and nitride films the median was 0.8 too, but that range was 0.5 to 1.6, and it predicted the changes between one laboratory's films no better than assuming none. In–Zn and In–Ga–Zn oxides read 0.45 to 0.75, and no oxide of Hf or Zr could be checked. Other temperatures are nearly unchecked, and the cold values can be much lower still, as Si₃N₄'s was at 100 K.", "cautions": ["Some of these results are doubtful; see the notes after them."], "at_300_k_w_per_m_k": 0.857, "along_x_y_and_z_at_300_k_w_per_m_k": [0.871, 0.85, 0.85], "by_temperature_w_per_m_k": {"100 K": 0.48, "150 K": 0.634, "200 K": 0.737, "250 K": 0.808, "300 K": 0.857, "400 K": 0.917, "500 K": 0.95, "600 K": 0.969}, "notes_on_the_results": {"cautions": ["In this cell, the Bragg reflections are near or over our limit for a glass, so there may be some crystalline order."]}}, "dielectric_response": {"method": "Perturbation theory in r²SCAN+rVV10 by our DFT code, on a shifted 2×2×2 mesh, with the ions' part from the harmonic modes at Γ. One soft mode can dominate that part in a cell.", "known_error": "These weren't themselves checked against measurements. In 356 oxide cells both constants were a median 2% above those of a method in VASP, whose static constant erred by about 25% against measured oxides. That one was 1.6 to 1.8 times too high for five of nine films with much La or Zr, and only 0.4 to 0.6 of the four highest measured constants, those of Nb₂O₅, SrTa₂O₆, LaLuO₃ and a bismuth borate.", "electronic_dielectric_constant": 3.98, "static_dielectric_constant": 15.0, "mean_born_charges_e": {"Ga": 2.97, "In": 3.25, "O": -2.06, "Zn": 2.18}}, "run_times": ["r²SCAN+rVV10 relaxation, perturbation theory with a field and Allen–Feldman sums in our DFT code (98 atoms): 533 s on 16 vCPUs (AMD EPYC)."]}